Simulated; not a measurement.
{"formula": "Sr3CaCu2O6", "space_group": "Cm", "property": "magnetic ground state among collinear orders", "method": {"name": "r²SCAN+U (U = 3 eV on Cu)", "program": "dft", "known_error": "It can choose the wrong order, or give one to a crystal that really has none, and on three antiferromagnets of divalent Cu in our tests, r²SCAN with a U made the strongest coupling 1.3 to 1.9 times the measured one. Its competing phases and elements may have used one too. Put on one zero, their energies agreed within 0.13 meV per atom in nine of ten, but about one magnetic run in fifty ended in another state."}, "notes": ["The moments are spins alone, and a site's is that within a sphere whose radius is about 0.4 of its atom's shortest bond.", "A label such as Cu1 counts that element's sites, in the structure's order.", "In our tests on ten oxides and oxychlorides of divalent Cu, the gap in r²SCAN with a U missed measured ones by 0.4 eV on average, and was from 1.0 too narrow to 0.4 too wide."], "caution": "Some of these results are doubtful; see the notes after them.", "values": {"magnetic_order": "antiferromagnetic", "kind_of_order_is_decided_in_this_method": true, "net_moment_μB_per_formula_unit": 0.0, "site_moments_μB": {"Cu1": [0.54, -0.54], "Cu2": [0.53, -0.53], "O3": [0.07, -0.07], "O4": [0.07, -0.07], "O5": [0.09, -0.09], "O6": [0.08, -0.08]}, "list_of_orders": [{"order": "the ground state's order (spins opposed in all of the Cu1–Cu2 pairs at 3.32 Å, all at 3.56 Å, all of the Cu1–Cu1 pairs at 3.88 Å, all of the Cu2–Cu2 pairs at 3.88 Å and none of the Cu1–Cu1 pairs at 6.88 Å)", "energy_meV_per_magnetic_atom": -155}, {"order": "spins opposed in all of the Cu1–Cu2 pairs at 3.32 Å, none at 3.56 Å, all of the Cu1–Cu1 pairs at 3.88 Å, all of the Cu2–Cu2 pairs at 3.88 Å and all of the Cu1–Cu1 pairs at 6.88 Å", "energy_meV_per_magnetic_atom": -154}, {"order": "spins opposed in none of the Cu1–Cu2 pairs at 3.32 Å, all at 3.56 Å, all of the Cu1–Cu1 pairs at 3.88 Å, all of the Cu2–Cu2 pairs at 3.88 Å and all of the Cu1–Cu1 pairs at 6.88 Å", "energy_meV_per_magnetic_atom": -154}, {"order": "parallel spins (0.2 to 0.6 μB on Cu)", "energy_meV_per_magnetic_atom": 0}]}, "structure": {"cell": {"a": 13.03, "b": 3.88, "c": 6.883, "beta": 105.29}, "sites": [["Sr", "2a", 0, 0, 0], ["Sr", "2a", 0.0019, 0, 0.4969], ["Sr", "2a", 0.2969, 0, 0.6467], ["Ca", "2a", 0.2966, 0, 0.1463], ["Cu", "2a", 0.6493, 0, 0.3142], ["Cu", "2a", 0.6502, 0, 0.8319], ["O", "2a", 0.1524, 0, 0.3158], ["O", "2a", 0.1529, 0, 0.8335], ["O", "2a", 0.4903, 0, 0.2434], ["O", "2a", 0.4938, 0, 0.7445], ["O", "2a", 0.8049, 0, 0.3894], ["O", "2a", 0.8048, 0, 0.9124]], "relaxed_in": "r²SCAN+U (U = 3 eV on Cu)", "starting_structure": "a calculated one from the Materials Project"}, "ground_state": {"method": "r²SCAN+U", "program": "dft", "energy_above_hull_meV_per_atom": 11}, "notes_on_the_results": {"notes": ["By their coarse meshes of k-points, the list's energies can be several meV off.", "Spins are opposed in all of the Cu1–Cu2 pairs at 3.32 Å and in all at 3.56 Å. The pairs that O bridges at over 140° are Cu–O–Cu at 3.88 Å (178°), all opposed.", "This is the lowest state found from 14 collinear starts. The list's distances and energies, per Cu, are from rougher runs with fewer k-points, on the structure relaxed from parallel spins. With the two compared states relaxed and with the full k-points, this state lies 164 meV per Cu below parallel spins. The list leaves out further states, from −154 up. In the list, the state at 0 is a metal.", "The electrons with a U may settle in several states, and this is the lowest that a search found in this cell."]}}